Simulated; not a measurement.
{"formula": "TaNi2B4", "space_group": "Immm", "property": "optical response and colour of a metal", "method": {"name": "r²SCAN", "program": "dft", "known_error": "In our tests on 21 metals, its reflectance near 633 nm missed the measured one by 4 percentage points in the median, but by 19 to 28 in copper, TiN and AuAl₂, and in an earlier test by 38 in VN."}, "notes": ["The spectrum is that of independent particles, without local fields or spin–orbit coupling. The free electrons' damping isn't calculated, but taken as 0.1 eV. The transitions between bands are smeared by 0.1 eV, and their lifetimes, which would smooth peaks and dips, are left out.", "A reflectance is a flat surface's at normal incidence, and the colour is that of its mirror reflection in daylight. They and ε are means over polarisations. The film is free-standing and has that mean ε, and the sunlight is AM1.5G. The sphere is far smaller than the wavelength, and a value for a range is a mean over photon energy.", "The lowest plasmon is taken as the first energy at which ε₁ rises through zero with an ε₂ under 2, or under 5 if that zero is sharp. The strongest peak of energy loss can lie far higher. Over 8 eV ε₁ often grazes zero, so the plasmon can be many eV wide, and another zero could have counted. Its energy hasn't been tested against measurement."], "values": {"unscreened_plasma_energy_of_free_electrons_eV": 4.15, "least_unscreened_plasma_energy_over_polarisations_eV": 2.78, "polarisation_of_plasmon_and_onset": "along b", "lowest_plasmon_eV": 23.41, "interband_onset_eV": null, "reflectance_percent": {"450 nm": 45, "550 nm": 51, "633 nm": 53, "650 nm": 53}, "permittivity_at_633_nm": {"ε1": 3.5, "ε2": 22}, "interband_ε2": {"0.5 eV": 27, "0.75 eV": 22, "1 eV": 22, "1.25 eV": 23, "1.5 eV": 25, "2 eV": 21, "3 eV": 14, "5 eV": 11}, "colour_CIELAB": {"L*": 77, "a*": 1, "b*": 6, "C*": 6}, "sunlight_absorbed_by_an_opaque_piece_percent": 47, "daylight_through_a_10_nm_film_percent": 24, "width_of_hyperbolic_range_eV": 0.0, "absorption_of_a_small_sphere_in_water_um2_per_um3": {"400 to 700 nm": 14, "700 to 1350 nm": 4.6}, "mean_interband_ε2_from_800_to_2500_nm": 23}, "structure": {"cell": {"a": 3.028, "b": 3.182, "c": 12.459}, "sites": [["Ta", "2a", 0, 0, 0], ["Ni", "4j", 0.5, 0, 0.1879], ["B", "4i", 0, 0, 0.4261], ["B", "4j", 0.5, 0, 0.3537]], "relaxed_in": "r²SCAN", "starting_structure": "a calculated one from the Alexandria database"}, "ground_state": {"method": "r²SCAN", "program": "dft", "energy_above_hull_meV_per_atom": 39, "magnetic_order": "none"}, "notes_on_the_results": {"notes": ["The free electrons' plasma energy is 4.15 eV (2.8 along a, 5.1 along b and 4.3 along c). The plasmon is given for light polarised along b, where the crystal conducts best. That polarisation's ε₁ first rises through zero at 1.08 eV, but with an ε₂ of 24 that is too damped to count as a plasmon. The lowest zero that is sharp, or has little loss, is the plasmon at 23.41 eV.", "Up to 8 eV, the mean ε₂ of the transitions between bands has local peaks of 26 at 1.6 eV and 14 at 5.7 eV. For light polarised along b, the ε₂ of the transitions between bands is already over 1 at 0.3 eV, the lowest energy that is looked at, so no onset is given. A clear window, in which it stays under 1 just above the plasmon, is looked for only where the plasmon lies under 5 eV.", "At 633 nm, depending on the polarisation, it reflects 52% along a, 51% along b and 54% along c, a contrast of 3 points.", "Between 0.5 and 5 eV, a small sphere of it in water absorbs with its most prominent peak at 3.96 eV, where its cross-section for each volume is 32 μm² per μm³ and ε is 0.67 + 11i for the polarisation that absorbs most. The sphere's plasmon needs ε₁ near −3.5 and a small ε₂.", "From 6.35 eV to 8 eV, the highest that is looked at, ε₁ is negative for one polarisation and positive for another, and that is the widest of several such stretches. But to count as hyperbolic it has to be larger in size than ε₂ in both, and no such range is 0.05 eV wide. Within that stretch it comes nearest at 7.16 eV, where ε is −1.1 + 7.1i along a, −1.5 + 7.3i along b and 1.8 + 7.1i along c."]}, "run_times": {"this_property": ["r²SCAN single point with independent-particle optics (7 atoms, 1,125 k-points, 68 bands, k·p interpolation between the k-points): 49 s on 4 vCPUs (AMD EPYC)."]}}